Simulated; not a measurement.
{"formula": "Ta4FeB", "space_group": "P4/mcc", "property": "altermagnetism and spin splitting", "method": {"name": "r²SCAN", "program": "dft", "known_error": "Its classing of a given order agreed with a second analysis for all 137 antiferromagnets in our tests, so it is as sure as the calculated order and structure."}, "notes": ["The values leave out spin–orbit coupling.", "The remaining notes are on the crystal's structure and ground state.", "r²SCAN puts the magnetic metals Cr, Fe and Co too low in energy beside many of their compounds, so one that has been made can seem unstable, most of all where that element is among its competing phases.", "r²SCAN can give a metal moments that are too large, or that the real one lacks, and can choose the wrong order."], "values": {"is_altermagnet": false, "largest_spin_moment_within_a_sphere_μB": 1.88}, "structure": {"cell": {"a": 5.993, "c": 4.913}, "sites": [["Ta", "8m", 0.1744, 0.3491, 0], ["Fe", "2a", 0, 0, 0.25], ["B", "2c", 0.5, 0.5, 0.25]], "relaxed_in": "r²SCAN", "starting_structure": "a guess, made by putting other elements into a structure that a learned potential had relaxed, and scaling its cell"}, "ground_state": {"method": "r²SCAN", "program": "dft", "energy_above_hull_meV_per_atom": 86, "magnetic_order": "antiferromagnetic"}, "notes_on_the_results": {"notes": ["In the calculated order, spins are parallel out to 4.91 Å, and opposed in all of the Fe–Fe pairs at 5.99 Å and in all at 6.48 Å. The real crystal's pattern can be another.", "It isn't an altermagnet, since a translation takes one spin's atoms to the other's, which makes the two spins' bands the same at every k-point. None of the orders that were searched is one."]}}